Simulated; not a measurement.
{"formula": "C16H14BrNO2", "space_group": "P2_1", "property": "orbital make-up of the electronic states", "method": {"name": "r²SCAN+rVV10, with Löwdin's projections of the states", "program": "our DFT code", "known_error": "In our tests on 61 crystals, our DFT code and VASP agreed within 0.05 eV on a centre and 1 point on a share nine times in ten, but another choice of orbitals often changes a share by 10 to 60% of itself, and typically moves a centre by 0.1 eV, or by 0.3 for an early metal's d and 0.7 for a metal's p."}, "notes": ["Our DFT code projects the states on free atoms' orbitals, made orthogonal by Löwdin's method, and our own script averages over energy, so counts and shares are approximate.", "A shell's centre is the mean energy of the middle 80% of its filled states, over all its element's atoms, and its marks are the means around their 10% and 90% points. Its count includes its share of the bonds, so a formally empty shell has one too.", "What a shell has below the lowest energy that is counted, as in the 2s bands of N, O and F, is left out, so its count can be short.", "Energies are from the valence-band top, and states are counted down to −12 eV. A shell may have gaps between its marks, so its centre is a mean and needn't be a level. Weight in a distant band can pull a mark far out, and the centre too.", "The shares of the highest filled and the lowest empty state are means over any states that are degenerate with them. Those within 0.3 eV can differ, since a flatter band nearby can outweigh that state.", "The rest of the states lies in shells that aren't named, such as most elements' outer s, or in no orbital, as between the atoms.", "These states are calculated without spin–orbit coupling, which would split Br 4p.", "The remaining notes are on the crystal's structure and ground state.", "In a crystal of molecules, the gap in r²SCAN+rVV10 was typically 35 to 45% narrower than by G₀W₀ in our tests."], "values": {"filled_shells": {"C 2p": {"electrons_per_atom": 2.8, "centre_eV": -4.48, "lower_mark_eV": -9.1, "upper_mark_eV": -0.9}, "H 1s": {"electrons_per_atom": 0.7, "centre_eV": -5.09, "lower_mark_eV": -9.7, "upper_mark_eV": -2.3}, "O 2p": {"electrons_per_atom": 4.5, "centre_eV": -4.09, "lower_mark_eV": -8.1, "upper_mark_eV": -1.1}, "N 2p": {"electrons_per_atom": 3.6, "centre_eV": -3.09, "lower_mark_eV": -9.0, "upper_mark_eV": -0.4}, "Br 4p": {"electrons_per_atom": 5.0, "centre_eV": -1.85, "lower_mark_eV": -5.0, "upper_mark_eV": -0.2}}, "shares_within_0.3_eV_of_the_valence_band_top_percent": {"C 2p": 64, "Br 4p": 32, "N 2p": 1, "O 2p": 1, "the rest": 2}, "shares_within_0.3_eV_of_the_conduction_band_bottom_percent": {"C 2p": 68, "N 2p": 23, "H 1s": 2, "O 2p": 1, "the rest": 6}, "shares_of_the_highest_filled_state_percent": {"C 2p": 66, "Br 4p": 31, "O 2p": 1, "the rest": 2}, "shares_of_the_lowest_empty_state_percent": {"C 2p": 67, "N 2p": 24, "H 1s": 2, "the rest": 6}}, "structure": {"cell": {"a": 5.828, "b": 7.818, "c": 15.198, "beta": 97.24}, "sites": [["C", "2a", -0.0018, 0, 0.2282], ["C", "2a", 0.0344, 0.2746, 0.4209], ["C", "2a", 0.0816, 0.6129, 0.3848], ["C", "2a", 0.0839, 0.799, 0.3635], ["C", "2a", 0.0856, 0.6757, 0.1368], ["C", "2a", 0.111, 0.1083, 0.1625], ["C", "2a", 0.1494, 0.8757, 0.6155], ["C", "2a", 0.1539, 0.5522, 0.0796], ["C", "2a", 0.1614, 0.8631, 0.2734], ["C", "2a", 0.2342, 0.7295, 0.2109], ["C", "2a", 0.2515, 0.3491, 0.4384], ["C", "2a", 0.2774, 0.5213, 0.4191], ["C", "2a", 0.3591, 0.9431, 0.3357], ["C", "2a", 0.3737, 0.482, 0.0971], ["C", "2a", 0.4521, 0.654, 0.2274], ["C", "2a", 0.477, 0.0298, 0.8287], ["H", "2a", -0.0151, 0.1957, 0.1273], ["H", "2a", 0.0068, 0.1414, 0.4359], ["H", "2a", 0.0602, 0.5817, 0.7208], ["H", "2a", 0.0376, 0.513, 0.022], ["H", "2a", 0.0853, 0.2308, 0.8784], ["H", "2a", 0.0774, 0.3584, 0.6228], ["H", "2a", 0.1581, 0.4368, 0.8036], ["H", "2a", 0.1836, 0.0297, 0.1134], ["H", "2a", 0.2521, 0.1847, 0.1964], ["H", "2a", 0.3206, 0.8208, 0.6318], ["H", "2a", 0.3068, 0.973, 0.8146], ["H", "2a", 0.3995, 0.2748, 0.4667], ["H", "2a", 0.4453, 0.5823, 0.4309], ["H", "2a", 0.4274, 0.1888, 0.7152], ["O", "2a", 0.2827, 0.8891, 0.4122], ["O", "2a", 0.4722, 0.5277, 0.6695], ["N", "2a", 0.1281, 0.0419, 0.6319], ["Br", "2a", 0.4766, 0.3203, 0.0174]], "relaxed_in": "r²SCAN+rVV10", "starting_structure": "a measured one from the Crystallography Open Database"}, "ground_state": {"method": "r²SCAN+rVV10", "program": "our DFT code", "energy_above_hull_meV_per_atom": 251, "magnetic_order": "none"}, "notes_on_the_results": {"notes": ["The remaining notes are on the crystal's structure and ground state.", "Its volume ends 7% smaller than in the measured structure from which it began. The calculation leaves out thermal and zero-point expansion."]}, "run_times": {"this_property": ["Our DFT code, r²SCAN+rVV10 single point with density of states (68 atoms, 60 k-points, 280-point k-mesh for the density of states): 2.8 min on 16 vCPUs (AMD EPYC)."]}}